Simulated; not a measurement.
{"material": "CuPd(110) on N-ended MoN(11−20) (δ-MoN structure)", "family": "metal films on conducting carbides and nitrides", "design": {"metal": "CuPd(110)", "substrate": "MoN(11-20):N"}, "interface": "CuPd(110) on N-ended MoN(11−20) (δ-MoN structure)", "metal_structure": "caesium chloride", "model": "A clean film on a clean face, at 0 K. It is strained to a common cell with at least six of its atoms to a layer, and never to a smaller one or a multiple of that, even where the two lattices match, so it usually meets the face at many different sites. The work of adhesion is the work to part them, or twice the metal's surface energy if that is less. The contact angle follows from it by the Young–Dupré equation.", "method": "r²SCAN+rVV10 with PAW at 450 eV, in the DFT code. The learned potential PET-MAD searched for the face's reconstruction and the film's placing, and DFT relaxed the lowest that it found, with the ceramic's lower half held and the film's outer layers rigid. There is no dipole correction. Each material's crystal and surface energy, and an insulator's band edges, were calculated once beforehand, and aren't among this design's timed runs.", "check_against_measurements": {"summary": "The work of adhesion was compared with published wetting, mostly read at second hand (Samsonov 1980, Xiao 1996, Nicholas 1998, Frage 2002, and others). Nearly all is of liquid drops, whose works were divided by 0.78, the median ratio of the liquids' measured tensions to the calculated surface energies. Only six pairs on these crystals were scored, too few for a verdict. Changes between Ag, Cu, Co and Ni on TiN were 0.89 J/m² off, against 1.68 for predicting none. The one change of substrate was 2.7 J/m² off, against a single doubtful angle for Co on ZrN, so the least change is supported only for a change of metal. On TiN and TiC, Ag, Cu, Co and Sn came out 0.5 to 1.2 J/m² too high. Pairs that reacted in the laboratory or were disputed were left out, though some are allowed here, such as Co on TiC. The angle was not scored, and the height is unchecked. Those six are all on the rock salt structure. Two that were found later, Cu on Mo₂C and Ag on Ti₂SnC, were missed by 0.1 and 0.2 J/m². The second was calculated to wet fully, so its value is just twice silver's surface energy. The other structures are unchecked, as are films of Sb, Bi and compounds.", "properties": {"work of adhesion": {"bar": "missed, with an error in a change of 1.30 J/m² where at most 0.45 was allowed, on 4 independent changes where 8 were needed", "least_change_taken_as_resolved": "1.5 J/m²"}}}, "known_limit": "The work to part is the strained film's, while the metal's surface energy is the unstrained one. The contact angle, the cap on the work of adhesion and any interface energy therefore mix the two, and may be biased where the strain changes the film's area by over 5%, as it does in this cell. The size of that bias wasn't calculated.", "warnings": ["This face's ending names its highest atoms, or an ionic crystal's highest cation, which needn't make up its whole outer plane.", "The film is perfectly ordered, and none of its elements is let gather at a face. Its contact angle is only formal."], "caution": "Some of these results are doubtful; see the notes after them.", "work_of_adhesion_J_per_m2": 2.06, "work_to_part_J_per_m2": 2.06, "work_to_part_before_sides_relax_J_per_m2": 2.7, "work_to_part_by_PET_MAD_J_per_m2": 1.58, "given_back_as_sides_relax_J_per_m2": {"film": 0.3, "ceramic": 0.34}, "contact_angle_degrees": 87, "metal_surface_energy_J_per_m2": 1.95, "ceramic_surface_energy_mean_of_both_faces_J_per_m2": 2.89, "first_layer_above_highest_ceramic_atom_angstrom": 1.0, "first_layer_to_nearest_ceramic_atom": {"Cu–Mo": {"least_angstrom": 2.63, "mean_angstrom": 2.81, "film_atoms": 10, "film_atoms_near_the_least": 10, "near_means_within_angstrom": 0.35}, "Cu–N": {"least_angstrom": 1.95, "mean_angstrom": 2.01, "film_atoms": 10, "film_atoms_near_the_least": 10, "near_means_within_angstrom": 0.35}, "Pd–Mo": {"least_angstrom": 2.84, "mean_angstrom": 3.08, "film_atoms": 10, "film_atoms_near_the_least": 7, "near_means_within_angstrom": 0.35}, "Pd–N": {"least_angstrom": 2.06, "mean_angstrom": 2.26, "film_atoms": 10, "film_atoms_near_the_least": 8, "near_means_within_angstrom": 0.35}}, "in_the_top_angstrom_of_a_cell_of_the_bare_face": "2 N", "area_angstrom2": 111.6, "film_principal_strains": [-0.0509, -0.0546], "angle_as_laid_between_film_shortest_in_plane_bond_and_face_shortest_repeat_degrees": 54.6, "k_mesh": [5, 2, 1], "crystals": ["MoN is indexed in P63mc, with a = 5.723 Å, c = 5.630 Å, as DFT relaxed it. It started from the Crystallography Open Database's entry 1532798, which PET-MAD relaxed first.", "CuPd is indexed in Pm-3m, with a = 2.966 Å, as DFT relaxed it. It started from the Crystallography Open Database's entry 9008813, which PET-MAD relaxed first."], "structure_relaxed_by_PET_MAD": {"cell_angstrom": [[0.0, -5.63, 0.0], [19.827, 0.0, 0.0], [0.0, 0.0, 27.166]], "elements": ["Mo", "Mo", "Mo", "Mo", "N", "N", "N", "N", "N", "N", "N", "N", "Mo", "Mo", "Mo", "Mo", "Mo", "Mo", "N", "N", "N", "N", "N", "N", "Mo", "Mo", "Mo", "Mo", "N", "N", "Mo", "Mo", "Mo", "Mo", "Mo", "Mo", "N", "N", "N", "N", "N", "N", "N", "N", "Mo", "Mo", "Mo", "Mo", "N", "N", "N", "N", "N", "N", "Mo", "Mo", "Mo", "Mo", "Mo", "Mo", "Mo", "Mo", "N", "N", "Mo", "Mo", "Mo", "Mo", "N", "N", "N", "N", "N", "N", "N", "N", "Mo", "Mo", "Mo", "Mo", "N", "N", "N", "N", "Mo", "Mo", "N", "N", "Mo", "Mo", "Mo", "Mo", "Mo", "Mo", "N", "N", "Pd", "Pd", "Pd", "Pd", "Pd", "Pd", "Pd", "Pd", "Pd", "Pd", "Cu", "Cu", "Cu", "Cu", "Cu", "Cu", "Cu", "Cu", "Cu", "Cu", "Pd", "Pd", "Pd", "Pd", "Pd", "Pd", "Pd", "Pd", "Pd", "Pd", "Cu", "Cu", "Cu", "Cu", "Cu", "Cu", "Cu", "Cu", "Cu", "Cu", "Pd", "Pd", "Pd", "Pd", "Pd", "Pd", "Pd", "Pd", "Pd", "Pd", "Cu", "Cu", "Cu", "Cu", "Cu", "Cu", "Cu", "Cu", "Cu", "Cu", "Pd", "Pd", "Pd", "Pd", "Pd", "Pd", "Pd", "Pd", "Pd", "Pd", "Cu", "Cu", "Cu", "Cu", "Cu", "Cu", "Cu", "Cu", "Cu", "Cu"], "positions_angstrom": [[12.319, -2.824, 12.561], [2.414, -2.889, 12.557], [17.502, -0.04, 12.548], [7.469, -0.071, 12.463], [15.886, -1.301, 12.392], [5.882, -1.35, 12.438], [13.918, -4.107, 12.414], [3.99, -4.162, 12.462], [17.994, -4.236, 13.75], [7.211, -4.27, 13.772], [11.896, -1.42, 13.815], [2.611, -1.449, 13.841], [12.468, 0.008, 12.552], [2.488, 0.018, 12.529], [17.366, -2.798, 12.523], [7.381, -2.8, 12.45], [15.029, -2.792, 11.162], [5.058, -2.799, 11.144], [13.204, -1.505, 11.178], [3.272, -1.504, 11.174], [16.575, -4.326, 11.186], [6.585, -4.318, 11.131], [10.914, -4.255, 12.322], [0.898, -4.232, 12.492], [0.034, 0.033, 11.18], [9.928, 0.016, 11.179], [19.834, -2.818, 11.203], [9.924, -2.838, 11.181], [18.953, -1.419, 12.369], [8.959, -1.436, 12.275], [14.752, -5.607, 11.159], [4.795, -5.612, 11.164], [17.278, -2.818, 9.755], [7.346, -2.811, 9.733], [12.482, -5.63, 9.766], [2.552, -5.631, 9.753], [10.691, -1.377, 9.767], [0.775, -1.382, 9.768], [19.058, -4.183, 9.763], [9.135, -4.191, 9.751], [14.038, -4.168, 9.727], [4.1, -4.178, 9.711], [15.716, -1.354, 9.719], [5.793, -1.352, 9.715], [17.416, -5.621, 9.601], [7.503, -5.621, 9.601], [12.324, -2.806, 9.601], [2.41, -2.806, 9.601], [18.174, -1.539, 8.288], [8.261, -1.539, 8.288], [11.565, -4.354, 8.288], [1.652, -4.354, 8.288], [16.521, -4.176, 8.288], [6.608, -4.176, 8.288], [10.049, -2.806, 8.288], [0.136, -2.806, 8.288], [14.87, -0.02, 8.288], [4.957, -0.02, 8.288], [14.87, -2.835, 8.288], [4.957, -2.835, 8.288], [19.691, -5.621, 8.288], [9.777, -5.621, 8.288], [13.218, -1.361, 8.288], [3.305, -1.361, 8.288], [12.362, -2.816, 6.882], [2.448, -2.816, 6.882], [17.377, -0.001, 6.88], [7.464, -0.001, 6.88], [15.754, -1.372, 6.889], [5.84, -1.372, 6.889], [13.986, -4.188, 6.888], [4.072, -4.188, 6.888], [18.964, -4.133, 6.86], [9.051, -4.133, 6.86], [10.774, -1.318, 6.861], [0.861, -1.318, 6.861], [12.428, -5.617, 6.649], [2.514, -5.617, 6.649], [17.312, -2.8, 6.65], [7.398, -2.8, 6.65], [13.339, -1.473, 5.532], [3.426, -1.473, 5.532], [11.457, -4.289, 5.5], [1.543, -4.289, 5.5], [14.985, -2.859, 5.676], [5.072, -2.859, 5.676], [16.4, -4.289, 5.532], [6.487, -4.289, 5.532], [19.663, -0.094, 5.665], [9.75, -0.094, 5.665], [0.164, -2.909, 5.664], [10.077, -2.909, 5.664], [14.755, -0.044, 5.676], [4.842, -0.044, 5.676], [18.282, -1.473, 5.5], [8.369, -1.473, 5.5], [20.758, -7.095, 15.079], [16.564, -7.13, 15.187], [13.48, -7.123, 15.256], [9.193, -7.098, 14.362], [25.033, -7.081, 14.448], [20.887, -4.285, 14.801], [16.447, -4.307, 15.226], [13.453, -4.32, 15.268], [9.482, -4.274, 13.925], [24.858, -4.262, 14.42], [22.976, -5.709, 15.325], [18.683, -5.642, 15.177], [14.957, -5.751, 13.755], [11.285, -5.676, 15.224], [7.179, -5.658, 15.212], [22.971, -8.474, 15.321], [18.688, -8.572, 15.17], [14.925, -8.562, 13.752], [11.296, -8.543, 15.237], [7.178, -8.53, 15.221], [23.169, -7.097, 17.492], [19.127, -7.104, 17.299], [15.049, -7.105, 17.418], [10.877, -7.102, 17.421], [7.384, -7.096, 17.401], [23.244, -4.281, 17.427], [19.118, -4.289, 17.378], [15.022, -4.289, 17.45], [10.999, -4.29, 17.442], [7.238, -4.283, 17.481], [21.165, -5.637, 17.216], [17.078, -5.698, 17.353], [12.982, -5.738, 17.389], [9.165, -5.563, 16.462], [25.144, -5.751, 16.785], [21.164, -8.562, 17.216], [17.079, -8.515, 17.352], [12.981, -8.476, 17.386], [9.166, -8.634, 16.467], [25.142, -8.436, 16.785], [21.08, -7.102, 19.569], [17.115, -7.102, 19.569], [13.15, -7.102, 19.569], [9.184, -7.102, 19.569], [25.046, -7.102, 19.569], [21.08, -4.287, 19.569], [17.115, -4.287, 19.569], [13.15, -4.287, 19.569], [9.184, -4.287, 19.569], [25.046, -4.287, 19.569], [23.063, -5.694, 19.569], [19.098, -5.694, 19.569], [15.132, -5.694, 19.569], [11.167, -5.694, 19.569], [7.202, -5.694, 19.569], [23.063, -8.509, 19.569], [19.098, -8.509, 19.569], [15.132, -8.509, 19.569], [11.167, -8.509, 19.569], [7.202, -8.509, 19.569], [23.063, -7.102, 21.666], [19.098, -7.102, 21.666], [15.132, -7.102, 21.666], [11.167, -7.102, 21.666], [7.202, -7.102, 21.666], [23.063, -4.287, 21.666], [19.098, -4.287, 21.666], [15.132, -4.287, 21.666], [11.167, -4.287, 21.666], [7.202, -4.287, 21.666], [21.08, -5.694, 21.666], [17.115, -5.694, 21.666], [13.15, -5.694, 21.666], [9.184, -5.694, 21.666], [25.046, -5.694, 21.666], [21.08, -8.509, 21.666], [17.115, -8.509, 21.666], [13.15, -8.509, 21.666], [9.184, -8.509, 21.666], [25.046, -8.509, 21.666]]}, "structure_relaxed_by_DFT": {"cell_angstrom": [[0.0, -5.63, 0.0], [19.827, 0.0, 0.0], [0.0, 0.0, 27.166]], "elements": ["Mo", "Mo", "Mo", "Mo", "N", "N", "N", "N", "N", "N", "N", "N", "Mo", "Mo", "Mo", "Mo", "Mo", "Mo", "N", "N", "N", "N", "N", "N", "Mo", "Mo", "Mo", "Mo", "N", "N", "Mo", "Mo", "Mo", "Mo", "Mo", "Mo", "N", "N", "N", "N", "N", "N", "N", "N", "Mo", "Mo", "Mo", "Mo", "N", "N", "N", "N", "N", "N", "Mo", "Mo", "Mo", "Mo", "Mo", "Mo", "Mo", "Mo", "N", "N", "Mo", "Mo", "Mo", "Mo", "N", "N", "N", "N", "N", "N", "N", "N", "Mo", "Mo", "Mo", "Mo", "N", "N", "N", "N", "Mo", "Mo", "N", "N", "Mo", "Mo", "Mo", "Mo", "Mo", "Mo", "N", "N", "Pd", "Pd", "Pd", "Pd", "Pd", "Pd", "Pd", "Pd", "Pd", "Pd", "Cu", "Cu", "Cu", "Cu", "Cu", "Cu", "Cu", "Cu", "Cu", "Cu", "Pd", "Pd", "Pd", "Pd", "Pd", "Pd", "Pd", "Pd", "Pd", "Pd", "Cu", "Cu", "Cu", "Cu", "Cu", "Cu", "Cu", "Cu", "Cu", "Cu", "Pd", "Pd", "Pd", "Pd", "Pd", "Pd", "Pd", "Pd", "Pd", "Pd", "Cu", "Cu", "Cu", "Cu", "Cu", "Cu", "Cu", "Cu", "Cu", "Cu", "Pd", "Pd", "Pd", "Pd", "Pd", "Pd", "Pd", "Pd", "Pd", "Pd", "Cu", "Cu", "Cu", "Cu", "Cu", "Cu", "Cu", "Cu", "Cu", "Cu"], "positions_angstrom": [[12.296, -2.829, 12.521], [2.445, -2.896, 12.537], [17.522, -0.042, 12.519], [7.418, -0.079, 12.451], [15.878, -1.298, 12.418], [5.842, -1.366, 12.435], [13.934, -4.084, 12.434], [4.017, -4.176, 12.478], [17.971, -4.256, 13.786], [7.176, -4.285, 13.788], [11.937, -1.424, 13.811], [2.572, -1.467, 13.843], [12.504, 0.026, 12.568], [2.563, 0.001, 12.543], [17.355, -2.804, 12.552], [7.306, -2.802, 12.482], [15.039, -2.771, 11.16], [5.045, -2.797, 11.119], [13.207, -1.502, 11.192], [3.271, -1.512, 11.145], [16.576, -4.322, 11.195], [6.597, -4.322, 11.111], [10.911, -4.289, 12.308], [0.968, -4.278, 12.491], [0.067, 0.005, 11.17], [9.921, -0.029, 11.186], [19.835, -2.831, 11.178], [9.868, -2.849, 11.187], [18.928, -1.457, 12.352], [8.896, -1.463, 12.334], [14.755, -5.586, 11.152], [4.815, -5.608, 11.142], [17.263, -2.813, 9.782], [7.344, -2.811, 9.754], [12.488, -5.624, 9.796], [2.565, -5.632, 9.753], [10.688, -1.376, 9.763], [0.778, -1.379, 9.756], [19.06, -4.191, 9.771], [9.14, -4.197, 9.757], [14.054, -4.168, 9.723], [4.104, -4.176, 9.716], [15.702, -1.352, 9.718], [5.787, -1.36, 9.713], [17.416, -5.621, 9.601], [7.503, -5.621, 9.601], [12.324, -2.806, 9.601], [2.41, -2.806, 9.601], [18.174, -1.539, 8.288], [8.261, -1.539, 8.288], [11.565, -4.354, 8.288], [1.652, -4.354, 8.288], [16.521, -4.176, 8.288], [6.608, -4.176, 8.288], [10.049, -2.806, 8.288], [0.136, -2.806, 8.288], [14.87, -0.02, 8.288], [4.957, -0.02, 8.288], [14.87, -2.835, 8.288], [4.957, -2.835, 8.288], [19.691, -5.621, 8.288], [9.777, -5.621, 8.288], [13.218, -1.361, 8.288], [3.305, -1.361, 8.288], [12.362, -2.816, 6.882], [2.448, -2.816, 6.882], [17.377, -0.001, 6.88], [7.464, -0.001, 6.88], [15.754, -1.372, 6.889], [5.84, -1.372, 6.889], [13.986, -4.188, 6.888], [4.072, -4.188, 6.888], [18.964, -4.133, 6.86], [9.051, -4.133, 6.86], [10.774, -1.318, 6.861], [0.861, -1.318, 6.861], [12.428, -5.617, 6.649], [2.514, -5.617, 6.649], [17.312, -2.8, 6.65], [7.398, -2.8, 6.65], [13.339, -1.473, 5.532], [3.426, -1.473, 5.532], [11.457, -4.289, 5.5], [1.543, -4.289, 5.5], [14.985, -2.859, 5.676], [5.072, -2.859, 5.676], [16.4, -4.289, 5.532], [6.487, -4.289, 5.532], [19.663, -0.094, 5.665], [9.75, -0.094, 5.665], [0.164, -2.909, 5.664], [10.077, -2.909, 5.664], [14.755, -0.044, 5.676], [4.842, -0.044, 5.676], [18.282, -1.473, 5.5], [8.369, -1.473, 5.5], [20.726, -7.116, 15.039], [16.636, -7.174, 15.138], [13.461, -7.158, 15.219], [9.051, -7.095, 14.421], [25.114, -7.102, 14.445], [20.946, -4.3, 14.706], [16.436, -4.34, 15.189], [13.341, -4.366, 15.204], [9.457, -4.266, 13.81], [24.778, -4.287, 14.444], [22.968, -5.788, 15.291], [18.7, -5.631, 15.141], [14.988, -5.855, 13.78], [11.208, -5.737, 15.157], [7.141, -5.593, 15.24], [22.964, -8.428, 15.285], [18.722, -8.629, 15.148], [14.888, -8.652, 13.772], [11.239, -8.51, 15.15], [7.142, -8.61, 15.244], [23.089, -7.116, 17.456], [19.102, -7.124, 17.245], [15.062, -7.125, 17.346], [10.859, -7.124, 17.349], [7.404, -7.116, 17.339], [23.229, -4.299, 17.34], [19.086, -4.31, 17.346], [14.986, -4.31, 17.37], [11.05, -4.307, 17.357], [7.174, -4.297, 17.46], [21.124, -5.636, 17.149], [17.062, -5.71, 17.306], [12.985, -5.789, 17.343], [9.145, -5.535, 16.494], [25.115, -5.823, 16.826], [21.122, -8.602, 17.152], [17.06, -8.548, 17.308], [12.984, -8.47, 17.343], [9.152, -8.702, 16.468], [25.113, -8.401, 16.818], [21.064, -7.12, 19.504], [17.099, -7.12, 19.504], [13.134, -7.12, 19.504], [9.169, -7.12, 19.504], [25.03, -7.12, 19.504], [21.064, -4.305, 19.504], [17.099, -4.305, 19.504], [13.134, -4.305, 19.504], [9.169, -4.305, 19.504], [25.03, -4.305, 19.504], [23.047, -5.712, 19.504], [19.082, -5.712, 19.504], [15.116, -5.712, 19.504], [11.151, -5.712, 19.504], [7.186, -5.712, 19.504], [23.047, -8.527, 19.504], [19.082, -8.527, 19.504], [15.116, -8.527, 19.504], [11.151, -8.527, 19.504], [7.186, -8.527, 19.504], [23.047, -7.12, 21.601], [19.082, -7.12, 21.601], [15.116, -7.12, 21.601], [11.151, -7.12, 21.601], [7.186, -7.12, 21.601], [23.047, -4.305, 21.601], [19.082, -4.305, 21.601], [15.116, -4.305, 21.601], [11.151, -4.305, 21.601], [7.186, -4.305, 21.601], [21.064, -5.712, 21.601], [17.099, -5.712, 21.601], [13.134, -5.712, 21.601], [9.169, -5.712, 21.601], [25.03, -5.712, 21.601], [21.064, -8.527, 21.601], [17.099, -8.527, 21.601], [13.134, -8.527, 21.601], [9.169, -8.527, 21.601], [25.03, -8.527, 21.601]]}, "notes_on_the_results": {"warnings": ["The first layer has been pulled out of shape. For 2 of its 10 Cu, the nearest atom of the film's other layers is 3.79 to 3.82 Å away, against 2.53 Å as it was laid. Parting the film just behind that layer wasn't calculated.", "In every placing that PET-MAD tried, some atom left its layer, so this interface is not abrupt."]}, "run_times": ["search of a film's placings with PET-MAD (176 atoms): 392 s on 16 vCPUs (AMD EPYC).", "r²SCAN+rVV10 relaxation of a slab, 5 runs (80 to 176 atoms): 198 to 2,319 s each on 16 vCPUs (AMD EPYC, Intel Xeon)."]}